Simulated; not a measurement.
{"formula": "Sc4SeS5", "space_group": "C2/m", "property": "point defect", "of": {"defect": "Nd on Sc's site", "site": ["Sc", "4i", 0.1809, 0, 0.1175]}, "method": {"name": "r²SCAN supercell at one k-point, searched from several starting structures in PBEsol, corrected for its size, and set against HSE06's band edges, with the 4f electrons of Nd held in the core, as many as Nd³⁺ has", "program": "VASP 6.6.1, with our DFT code for the band edges and the permittivity, and pydefect 0.10.1 for the correction", "known_error": "This sort of defect wasn't checked systematically, but donors' levels deeper than 0.1 eV were 0.4 eV from measured ones on average, and anion vacancies' 0.6 eV; any level at which the 4f shell of Nd gains or loses an electron is missing, and so is any charge that needs one; formation energies were 0.5 eV off for Schottky and Frenkel pairs, nearly all in halides, and a like calculation of neutral oxygen vacancies was 0.8 eV off."}, "notes": ["The 4f electrons of Nd are held in the core, so any band edge, level or trapping that they would bring is left out.", "An electron that might trap itself beside it wasn't sought. Only the nearest neighbours are listed, so longer bonds may be left out."], "caution": "Some of these results are doubtful; see the notes after them.", "values": {"host_band_gap_eV": 0.99, "stable_charges": [0], "further_charges_may_be_stable": true, "transition_levels": [], "formation_energy_with_fermi_level_at_valence_band_top_eV": {"0": 0.6}, "formation_energy_with_fermi_level_in_mid_gap_eV": 0.6, "growth_for_these_energies": {"favours_the_defect": "most", "chemical_potentials_from_elements_at_0_K_eV": {"Nd": -3.27, "Sc": -2.62}, "in_equilibrium_with": ["the phases into which the crystal would decompose, in its place", "solid Sc₂Se₃ from the Materials Project", "solid NdScSe₃ (structure by analogy)"]}}, "structure": {"cell": {"a": 16.132, "b": 3.732, "c": 7.65, "beta": 105.49}, "sites": [["Sc", "4i", 0.1809, 0, 0.1175], ["Sc", "4i", 0.495, 0, 0.7297], ["Se", "2a", 0, 0, 0], ["S", "2c", 0, 0, 0.5], ["S", "4i", 0.3386, 0, 0.1343], ["S", "4i", 0.3379, 0, 0.674]], "relaxed_in": "r²SCAN", "starting_structure": "a calculated one from the Alexandria database"}, "ground_state": {"method": "r²SCAN", "program": "our DFT code", "energy_above_hull_meV_per_atom": 95, "magnetic_order": "none"}, "notes_on_the_results": {"notes": ["Charges from +2 to −2 were calculated, in a supercell of 50 atoms whose images lie 9.8 Å apart. There, at one mean-value k-point, away from Γ, VASP relaxed 18 defect structures with PBEsol, and then, with r²SCAN, the best at each charge that the defect held. A relaxation stops, often at its first step in the second functional, once it is predicted to gain under 4 meV more in the first or 8 meV in the second, and that gain is counted. One that runs out of steps may have up to 50 meV left. The size correction (after Kumagai and Oba) uses a static permittivity of 14 to 21 by axis, from our DFT code's perturbation theory with r²SCAN. That functional gives this crystal a direct gap of only 0.44 eV, so the permittivity is a rough one, from a coarse k-mesh that avoids the points of high symmetry. Of two sites it is on the one that is lowest at a charge of 0, by 0.05 eV in PBEsol. Its other charges were started only there, and on another site its levels may differ.", "Aligned by the mean electrostatic potential, HSE06's valence-band top lies 0.28 eV below r²SCAN's, and its conduction-band bottom 0.27 eV above r²SCAN's, whose gap is 0.45 eV with the supercell's settings. Unless it is said below, a deep level stays put while those edges move, so its depth changes by that edge's shift.", "At a charge of 0, it has 5 S at 2.67 to 2.92 Å and 1 Se at 3.04 Å, where Sc had 5 S at 2.51 to 2.64 Å and 1 Se at 2.82 Å, and lies 0.5 Å off the site. At a charge of +1 the defect has the localised hole. It is shared by two S, which close from 3.46 to 3.06 Å and hold 42% and 22% of its orbital.", "These energies put the crystal 95 meV per atom above its competing phases of other formulas, so it is taken as level with them, which narrows the chemical potentials' range or fixes them.", "These further numbers aren't settled. The distortion that traps the hole costs 0.62 eV, so that its light would peak at 0.32 eV.", "At a charge of +1 no opposite charge draws the hole, and the perfect crystal may trap one about as deeply, as it did in about half of our other such cases. So that charge's energy and levels aren't settled. Whether a charge more positive than 0 is stable isn't known, since that turns on an energy that this method can't give.", "These numbers aren't settled, and are only for information. With the Fermi level at the valence-band top, the formation energy came out at 1.48 eV at a charge of +2 and 0.54 eV at +1. A localised carrier's energy is from an orbital of the distorted cell without it, and moves with its band edge from r²SCAN to HSE06. Counted from the valence-band top, the runs put the level (+1/0) at 0.06 eV.", "No growth is in equilibrium with so unstable a crystal. Its own atoms' chemical potentials are on average 0.10 eV higher than those that are used, and one element's may be many times that, which would shift the formation energies, but not the levels.", "The remaining notes are on the crystal's structure and ground state.", "In r²SCAN, a gap as narrow as this crystal's is often half the real one, or less."]}, "run_times": {"this_property": ["Our DFT code, r²SCAN single point (10 atoms, 36 k-points): 7 s on 4 vCPUs (AMD EPYC).", "Our DFT code, HSE06 single point with band energies (10 atoms, 80 k-points, bands at 2 k-points): 2.3 min on 16 vCPUs (AMD EPYC).", "Our DFT code, r²SCAN single point with band energies (10 atoms, 96 k-points, bands at 4 k-points): 12 s on 4 vCPUs (AMD EPYC).", "Our DFT code, r²SCAN DFPT permittivity and Born charges with their ground state (10 atoms, 36 k-points): 82 s on 16 vCPUs (AMD EPYC).", "Our DFT code, r²SCAN DFPT Γ-point phonons with their ground state (10 atoms, 36 k-points): 5.0 min on 16 vCPUs (AMD EPYC).", "pydefect, finite-size charge corrections, 20 runs: 2 to 4 s each on 4 vCPUs, summing to 54 s.", "Its runs, timed or not, include those on the perfect crystal, and any on an element, but not those behind its hull of competing phases."]}}